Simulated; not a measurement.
{"material": "amorphous Pr₀.₆Ga₀.₄O₁.₅ on Si", "family": "amorphous insulators on silicon, germanium and other cubic channels", "design": {"channel": "Si", "host": "Pr", "guest": "Ga", "share": 0.4, "nitrogen": 0}, "what": "one periodic stack of amorphous Pr₀.₆Ga₀.₄O₁.₅ and Si(001), with two interfaces", "formula": "Ga18Pr28O85Si88", "method": "A stack is periodic, with two abrupt interfaces on Si(001), and has no native oxide, interlayer, hydrogen or fixed charge. The insulator has just enough extra anions to take the electrons of the faces' cut bonds. The insulator was melted and quenched between the faces by the learned potential PET-MAD, with every mass set to 25 u, under restraints that keep the channel whole, its back bonds free of anions, the anions apart and the film unpolarised. Then r²SCAN relaxed it for up to about eight steps at one k-point, with the channel's inner planes held, and lined up the two sides by the potentials at their atoms. The insulator's edges are medians over 6 cells of the glass alone, which PET-MAD quenched and r²SCAN relaxed. They are from PBE0 with 1/ε∞ of exact exchange, in one snapshot of PET-MAD's zero-point and 300 K vibrations. The channel's edges are HSE06's at r²SCAN's lattice, with the valence edge raised as spin–orbit coupling raises r²SCAN's. The code is our DFT code, but for the channel's lattice and spin–orbit shift and the glass's ε∞, which are VASP's.", "check_against_measurements": {"summary": "This method failed its check, against internal photoemission from one group on 12 channels and photoemission from seven groups on silicon. Between channels, a change in the insulator's conduction edge over the channel's valence edge was 0.68 eV off (root mean square), where 0.5 was allowed and predicting no change gives 0.70. A change of insulator was 0.69 eV off for electrons, against 0.64, and 0.87 for holes, against 0.92. Without silica, both were about twice as far off as predicting no change. Against internal photoemission, the conduction edges of insulators other than silica lay 0.5 eV too low on silicon, on average, and 0.5 eV too high on germanium. Barriers for holes were 0.7 eV too high on average, and Al₂O₃'s and HfO₂'s on silicon 0.9 to 2.3 eV too high. Nine of the alloy channels weren't compared, SiGe among them. The channel's gap, which the barrier for electrons subtracts, is unchecked, as are the density, the permittivity and the bonds.", "properties": {}}, "known_limit": "Where our DFT code holds a lanthanide's 4f shell in the core, it uses pslibrary's PAW files with an added f projector. That projector was set by agreement with VASP, so a repeat in VASP isn't wholly independent.", "caveats": ["The potential feels no long-range field, and it sets where the ions near the interface end up, and so the interface's dipole. Melting eight pairs again in r²SCAN moved their mean barriers by up to 0.7 eV, and the standard errors leave that out.", "A stack has a gap if r²SCAN gives it over 0.3 eV at its one k-point. The others are averaged in, and the mean is unsound if they are the majority.", "The learned potential treated Pr as La. DFT has Pr with its 4f shell in the core, so the edges leave out any 4f levels.", "By our own rule, a cell is partly crystallised if its cations' strongest Bragg peak is over half a perfect crystal's. Glassy ones have 0.15 to 0.4 of it, and some lie between.", "The hybrid's gaps of these glasses can miss those of real films by about 2 eV either way. Silica's is 9.9 eV against a measured 8.9 (Afanas'ev and Stesmans, 2000)."], "this_stack": {"electron_barrier_ev": 2.066, "hole_barrier_ev": 1.899, "r2scan_gap_at_one_k_point_ev": 0.193}, "mean_of_all_stacks": {"electron_barrier_ev": 1.51, "hole_barrier_ev": 2.455, "percent_with_a_gap": 60.0}, "partly_crystallised": false, "strongest_bragg_peak_of_the_cations": 0.398, "mean_atom_of_the_channel_faces": {"bonds_to_insulator_anions": 2.0, "bonds_to_insulator_cations": 0.0, "bonds_along_the_face": 0.0, "share_with_under_four_bonds": 0.0}, "largest_force_left_ev_angstrom": 0.231, "quench_ps": 13.8, "structure_from_learned_potential": {"lattice_angstrom": [[10.88, 0.0, 0.0], [0.0, 10.88, 0.0], [0.0, 0.0, 32.798]], "sites_fractional": [["Si", 0.03, 0.0084, 0.414], ["Si", 0.2379, 0.2245, 0.4128], ["Si", 0.0222, 0.5221, 0.4164], ["Si", 0.2395, 0.7287, 0.4061], ["Si", 0.5223, 0.0318, 0.4157], ["Si", 0.7403, 0.2328, 0.4194], ["Si", 0.5204, 0.5242, 0.4138], ["Si", 0.7307, 0.7326, 0.4193], ["Si", 0.1254, 0.3735, 0.3757], ["Si", 0.3807, 0.1257, 0.3708], ["Si", 0.1286, 0.8741, 0.3689], ["Si", 0.3808, 0.6187, 0.3685], ["Si", 0.6327, 0.375, 0.3759], ["Si", 0.8766, 0.1201, 0.3766], ["Si", 0.6283, 0.8792, 0.3769], ["Si", 0.8752, 0.6277, 0.3753], ["Si", 0.9979, 0.2493, 0.3337], ["Si", 0.2545, 0.0014, 0.3301], ["Si", 0.9966, 0.7495, 0.3312], ["Si", 0.2482, 0.4946, 0.3312], ["Si", 0.5046, 0.2563, 0.332], ["Si", 0.7522, 0.9993, 0.3332], ["Si", 0.504, 0.7561, 0.3321], ["Si", 0.7525, 0.5008, 0.3329], ["Si", 0.125, 0.125, 0.2902], ["Si", 0.375, 0.375, 0.2902], ["Si", 0.125, 0.625, 0.2902], ["Si", 0.375, 0.875, 0.2902], ["Si", 0.625, 0.125, 0.2902], ["Si", 0.875, 0.375, 0.2902], ["Si", 0.625, 0.625, 0.2902], ["Si", 0.875, 0.875, 0.2902], ["Si", 0.0, 0.0, 0.2488], ["Si", 0.25, 0.25, 0.2488], ["Si", 0.0, 0.5, 0.2488], ["Si", 0.25, 0.75, 0.2488], ["Si", 0.5, 0.0, 0.2488], ["Si", 0.75, 0.25, 0.2488], ["Si", 0.5, 0.5, 0.2488], ["Si", 0.75, 0.75, 0.2488], ["Si", 0.125, 0.375, 0.2073], ["Si", 0.375, 0.125, 0.2073], ["Si", 0.125, 0.875, 0.2073], ["Si", 0.375, 0.625, 0.2073], ["Si", 0.625, 0.375, 0.2073], ["Si", 0.875, 0.125, 0.2073], ["Si", 0.625, 0.875, 0.2073], ["Si", 0.875, 0.625, 0.2073], ["Si", 0.0, 0.25, 0.1659], ["Si", 0.25, 0.0, 0.1659], ["Si", 0.0, 0.75, 0.1659], ["Si", 0.25, 0.5, 0.1659], ["Si", 0.5, 0.25, 0.1659], ["Si", 0.75, 0.0, 0.1659], ["Si", 0.5, 0.75, 0.1659], ["Si", 0.75, 0.5, 0.1659], ["Si", 0.125, 0.125, 0.1244], ["Si", 0.375, 0.375, 0.1244], ["Si", 0.125, 0.625, 0.1244], ["Si", 0.375, 0.875, 0.1244], ["Si", 0.625, 0.125, 0.1244], ["Si", 0.875, 0.375, 0.1244], ["Si", 0.625, 0.625, 0.1244], ["Si", 0.875, 0.875, 0.1244], ["Si", 0.0015, 0.9974, 0.082], ["Si", 0.2505, 0.2498, 0.0822], ["Si", 0.002, 0.4997, 0.0824], ["Si", 0.2555, 0.7442, 0.0841], ["Si", 0.5022, 0.9981, 0.083], ["Si", 0.7516, 0.2482, 0.083], ["Si", 0.4983, 0.5012, 0.0809], ["Si", 0.7493, 0.7516, 0.0817], ["Si", 0.1294, 0.3751, 0.0394], ["Si", 0.3731, 0.1197, 0.042], ["Si", 0.1284, 0.8635, 0.0442], ["Si", 0.3765, 0.6298, 0.0377], ["Si", 0.626, 0.3729, 0.0414], ["Si", 0.8749, 0.1212, 0.0402], ["Si", 0.6261, 0.8775, 0.0391], ["Si", 0.8788, 0.629, 0.0413], ["Si", 0.9786, 0.267, 0.0004], ["Si", 0.2622, 0.9714, 0.0027], ["Si", 0.0236, 0.733, 0.9987], ["Si", 0.2297, 0.5258, 0.9966], ["Si", 0.5207, 0.2239, 0.0027], ["Si", 0.7317, 0.0212, 0.9966], ["Si", 0.4804, 0.7798, 0.9963], ["Si", 0.772, 0.4831, 0.0028], ["O", 0.3245, 0.4652, 0.5285], ["Pr", 0.3595, 0.6703, 0.5018], ["Pr", 0.9954, 0.7356, 0.4838], ["O", 0.3046, 0.7804, 0.4459], ["Ga", 0.2118, 0.1374, 0.717], ["Ga", 0.299, 0.4728, 0.8964], ["O", 0.7644, 0.3254, 0.6757], ["O", 0.3866, 0.108, 0.5311], ["O", 0.0883, 0.9957, 0.8223], ["Ga", 0.5362, 0.2657, 0.9081], ["Pr", 0.884, 0.9374, 0.8085], ["O", 0.48, 0.8256, 0.5267], ["O", 0.6222, 0.1222, 0.9879], ["O", 0.9268, 0.7877, 0.5475], ["O", 0.8644, 0.192, 0.566], ["O", 0.3439, 0.8477, 0.6336], ["O", 0.5098, 0.6802, 0.6846], ["O", 0.6204, 0.6317, 0.4251], ["O", 0.3715, 0.8812, 0.9848], ["Pr", 0.0958, 0.2216, 0.8321], ["Ga", 0.6969, 0.1622, 0.5595], ["O", 0.5712, 0.5321, 0.8085], ["Pr", 0.621, 0.172, 0.6958], ["Ga", 0.4909, 0.9881, 0.5122], ["O", 0.784, 0.5759, 0.8785], ["O", 0.2252, 0.7572, 0.7841], ["O", 0.6054, 0.831, 0.6043], ["O", 0.2733, 0.0015, 0.7468], ["Pr", 0.1342, 0.5928, 0.8246], ["O", 0.8112, 0.4135, 0.5954], ["Pr", 0.6343, 0.9353, 0.891], ["O", 0.0552, 0.142, 0.7395], ["O", 0.4317, 0.1757, 0.6605], ["O", 0.881, 0.3799, 0.9909], ["Ga", 0.4283, 0.986, 0.7718], ["O", 0.2458, 0.3214, 0.5988], ["Pr", 0.469, 0.674, 0.613], ["O", 0.4523, 0.4007, 0.8881], ["O", 0.2715, 0.2967, 0.7227], ["O", 0.68, 0.9931, 0.8247], ["Ga", 0.8087, 0.2568, 0.6245], ["O", 0.2121, 0.1147, 0.8865], ["O", 0.1122, 0.7928, 0.6815], ["Pr", 0.4789, 0.0045, 0.6205], ["Ga", 0.1887, 0.7775, 0.6302], ["O", 0.2963, 0.2499, 0.4569], ["O", 0.9048, 0.134, 0.651], ["Ga", 0.7909, 0.2386, 0.8633], ["O", 0.5798, 0.7533, 0.868], ["O", 0.4568, 0.4885, 0.4564], ["O", 0.0168, 0.9442, 0.4581], ["O", 0.1306, 0.6312, 0.4227], ["O", 0.3248, 0.5264, 0.7688], ["O", 0.5218, 0.1249, 0.7634], ["O", 0.3936, 0.9516, 0.8259], ["Pr", 0.9383, 0.4545, 0.9168], ["Pr", 0.2934, 0.7011, 0.713], ["O", 0.9827, 0.8089, 0.9595], ["Pr", 0.9416, 0.6733, 0.7283], ["O", 0.1239, 0.5442, 0.7134], ["O", 0.6864, 0.2698, 0.8176], ["O", 0.6592, 0.1647, 0.6147], ["O", 0.0382, 0.3458, 0.6535], ["Ga", 0.1897, 0.3934, 0.5515], ["Ga", 0.8936, 0.7003, 0.8678], ["O", 0.8576, 0.8592, 0.8774], ["O", 0.5806, 0.9626, 0.6825], ["O", 0.182, 0.0305, 0.9663], ["Ga", 0.6748, 0.1223, 0.7895], ["Pr", 0.0294, 0.533, 0.6279], ["O", 0.1091, 0.2554, 0.5269], ["O", 0.6462, 0.0246, 0.5326], ["O", 0.5364, 0.3717, 0.718], ["Ga", 0.159, 0.9131, 0.7805], ["O", 0.3158, 0.6065, 0.864], ["Pr", 0.2383, 0.2282, 0.9423], ["O", 0.2598, 0.6115, 0.6385], ["Ga", 0.3511, 0.0945, 0.8533], ["Ga", 0.1975, 0.4324, 0.7472], ["O", 0.7001, 0.2963, 0.9062], ["Pr", 0.4611, 0.3544, 0.7845], ["Pr", 0.9421, 0.3114, 0.7149], ["O", 0.0179, 0.2293, 0.9538], ["O", 0.4779, 0.8323, 0.7527], ["Pr", 0.9836, 0.9839, 0.6928], ["O", 0.4561, 0.9939, 0.4573], ["O", 0.6148, 0.5969, 0.5561], ["O", 0.799, 0.2832, 0.4603], ["O", 0.547, 0.4639, 0.6267], ["O", 0.3144, 0.2183, 0.8165], ["O", 0.9736, 0.5063, 0.4624], ["O", 0.2831, 0.4694, 0.9542], ["Pr", 0.6794, 0.5229, 0.6903], ["O", 0.1746, 0.766, 0.5219], ["O", 0.0093, 0.878, 0.7529], ["Pr", 0.4491, 0.317, 0.5015], ["O", 0.7426, 0.7557, 0.725], ["O", 0.8306, 0.4821, 0.7439], ["O", 0.1313, 0.1194, 0.4243], ["O", 0.6222, 0.1398, 0.4286], ["O", 0.7799, 0.9865, 0.9514], ["O", 0.782, 0.7704, 0.4635], ["Pr", 0.0843, 0.1706, 0.6071], ["Pr", 0.9843, 0.9874, 0.9229], ["O", 0.6311, 0.3164, 0.5423], ["O", 0.7921, 0.113, 0.7496], ["Pr", 0.4484, 0.7087, 0.8154], ["O", 0.1643, 0.0791, 0.6664], ["O", 0.114, 0.6168, 0.9841], ["O", 0.4869, 0.1162, 0.8881], ["O", 0.4606, 0.2703, 0.9599], ["O", 0.9105, 0.3593, 0.8547], ["O", 0.8956, 0.1079, 0.8641], ["O", 0.9203, 0.6841, 0.8107], ["O", 0.7411, 0.533, 0.958], ["Pr", 0.9075, 0.3584, 0.5203], ["Ga", 0.0856, 0.8297, 0.5679], ["O", 0.1618, 0.3779, 0.887], ["Pr", 0.7047, 0.7967, 0.546], ["Pr", 0.3656, 0.3637, 0.6561], ["Pr", 0.5912, 0.5806, 0.9093], ["O", 0.0495, 0.4863, 0.5561], ["O", 0.5426, 0.7392, 0.9542], ["Pr", 0.1881, 0.0707, 0.502], ["Pr", 0.775, 0.4879, 0.8105], ["Ga", 0.5942, 0.8169, 0.7092], ["O", 0.0858, 0.402, 0.7876], ["Ga", 0.6503, 0.4486, 0.5811], ["O", 0.1113, 0.9994, 0.5617], ["O", 0.8749, 0.5994, 0.667], ["O", 0.0321, 0.6211, 0.886]]}, "structure_after_r2scan": {"lattice_angstrom": [[10.88, 0.0, 0.0], [0.0, 10.88, 0.0], [0.0, 0.0, 32.798]], "sites_fractional": [["Si", 0.0292, 0.0054, 0.4158], ["Si", 0.2332, 0.2248, 0.414], ["Si", 0.0184, 0.5264, 0.4187], ["Si", 0.2386, 0.7286, 0.4092], ["Si", 0.5265, 0.0306, 0.4185], ["Si", 0.7422, 0.2348, 0.4216], ["Si", 0.5154, 0.5258, 0.4166], ["Si", 0.7288, 0.7318, 0.421], ["Si", 0.1219, 0.3754, 0.3766], ["Si", 0.3807, 0.1248, 0.373], ["Si", 0.1292, 0.873, 0.3697], ["Si", 0.3786, 0.6193, 0.3694], ["Si", 0.6293, 0.3757, 0.3771], ["Si", 0.8764, 0.1198, 0.377], ["Si", 0.6275, 0.8783, 0.3771], ["Si", 0.873, 0.6283, 0.3755], ["Si", 0.9976, 0.2491, 0.3343], ["Si", 0.255, 0.0017, 0.3314], ["Si", 0.9966, 0.7492, 0.332], ["Si", 0.2471, 0.4947, 0.3321], ["Si", 0.5036, 0.2547, 0.3333], ["Si", 0.7516, 0.9992, 0.3338], ["Si", 0.5031, 0.755, 0.3329], ["Si", 0.7507, 0.5001, 0.3338], ["Si", 0.125, 0.125, 0.2902], ["Si", 0.375, 0.375, 0.2902], ["Si", 0.125, 0.625, 0.2902], ["Si", 0.375, 0.875, 0.2902], ["Si", 0.625, 0.125, 0.2902], ["Si", 0.875, 0.375, 0.2902], ["Si", 0.625, 0.625, 0.2902], ["Si", 0.875, 0.875, 0.2902], ["Si", 0.0, 0.0, 0.2488], ["Si", 0.25, 0.25, 0.2488], ["Si", 0.0, 0.5, 0.2488], ["Si", 0.25, 0.75, 0.2488], ["Si", 0.5, 0.0, 0.2488], ["Si", 0.75, 0.25, 0.2488], ["Si", 0.5, 0.5, 0.2488], ["Si", 0.75, 0.75, 0.2488], ["Si", 0.125, 0.375, 0.2073], ["Si", 0.375, 0.125, 0.2073], ["Si", 0.125, 0.875, 0.2073], ["Si", 0.375, 0.625, 0.2073], ["Si", 0.625, 0.375, 0.2073], ["Si", 0.875, 0.125, 0.2073], ["Si", 0.625, 0.875, 0.2073], ["Si", 0.875, 0.625, 0.2073], ["Si", 0.0, 0.25, 0.1659], ["Si", 0.25, 0.0, 0.1659], ["Si", 0.0, 0.75, 0.1659], ["Si", 0.25, 0.5, 0.1659], ["Si", 0.5, 0.25, 0.1659], ["Si", 0.75, 0.0, 0.1659], ["Si", 0.5, 0.75, 0.1659], ["Si", 0.75, 0.5, 0.1659], ["Si", 0.125, 0.125, 0.1244], ["Si", 0.375, 0.375, 0.1244], ["Si", 0.125, 0.625, 0.1244], ["Si", 0.375, 0.875, 0.1244], ["Si", 0.625, 0.125, 0.1244], ["Si", 0.875, 0.375, 0.1244], ["Si", 0.625, 0.625, 0.1244], ["Si", 0.875, 0.875, 0.1244], ["Si", 0.9997, 0.9997, 0.0826], ["Si", 0.2481, 0.2522, 0.0824], ["Si", 0.9987, 0.5021, 0.0818], ["Si", 0.2541, 0.7457, 0.084], ["Si", 0.5015, 0.999, 0.0832], ["Si", 0.7499, 0.2494, 0.083], ["Si", 0.4973, 0.5024, 0.0812], ["Si", 0.7485, 0.752, 0.0815], ["Si", 0.1257, 0.3766, 0.0391], ["Si", 0.3697, 0.1207, 0.043], ["Si", 0.1252, 0.867, 0.045], ["Si", 0.3751, 0.6296, 0.0376], ["Si", 0.6225, 0.3733, 0.0413], ["Si", 0.8732, 0.1228, 0.0403], ["Si", 0.6252, 0.8785, 0.039], ["Si", 0.8749, 0.6305, 0.0395], ["Si", 0.9747, 0.2687, 1.0], ["Si", 0.2577, 0.9758, 0.0033], ["Si", 0.022, 0.7395, 0.9986], ["Si", 0.225, 0.5279, 0.997], ["Si", 0.515, 0.224, 0.0032], ["Si", 0.7295, 0.0242, 0.9967], ["Si", 0.4767, 0.7832, 0.9968], ["Si", 0.7658, 0.4825, 0.0017], ["O", 0.3132, 0.4762, 0.5357], ["Pr", 0.3567, 0.6756, 0.5066], ["Pr", 0.9917, 0.7341, 0.4882], ["O", 0.3074, 0.7789, 0.4481], ["Ga", 0.194, 0.149, 0.7241], ["Ga", 0.2853, 0.4741, 0.896], ["O", 0.754, 0.3431, 0.6755], ["O", 0.3711, 0.1159, 0.5294], ["O", 0.0768, 0.992, 0.8246], ["Ga", 0.5267, 0.2653, 0.9077], ["Pr", 0.8717, 0.94, 0.8115], ["O", 0.4633, 0.8355, 0.5351], ["O", 0.6184, 0.1239, 0.9891], ["O", 0.914, 0.7888, 0.5498], ["O", 0.8559, 0.2032, 0.5686], ["O", 0.3335, 0.8609, 0.6372], ["O", 0.4946, 0.6841, 0.6844], ["O", 0.6192, 0.6302, 0.4262], ["O", 0.3671, 0.8839, 0.9866], ["Pr", 0.0847, 0.2236, 0.8285], ["Ga", 0.688, 0.171, 0.5631], ["O", 0.5495, 0.531, 0.8081], ["Pr", 0.6278, 0.1744, 0.693], ["Ga", 0.4794, 0.9936, 0.5163], ["O", 0.7631, 0.5732, 0.8776], ["O", 0.2096, 0.7533, 0.7852], ["O", 0.6058, 0.8146, 0.6097], ["O", 0.2532, 0.0034, 0.7486], ["Pr", 0.1129, 0.5981, 0.828], ["O", 0.7871, 0.4343, 0.5884], ["Pr", 0.6228, 0.9378, 0.8933], ["O", 0.0414, 0.1688, 0.7494], ["O", 0.4324, 0.1666, 0.6609], ["O", 0.8777, 0.3822, 0.9898], ["Ga", 0.4121, 0.9908, 0.7708], ["O", 0.2197, 0.3343, 0.6069], ["Pr", 0.4477, 0.6762, 0.6137], ["O", 0.4426, 0.4054, 0.8916], ["O", 0.2669, 0.303, 0.7254], ["O", 0.6745, 0.0211, 0.8314], ["Ga", 0.8108, 0.2848, 0.6246], ["O", 0.1956, 0.1135, 0.8851], ["O", 0.0951, 0.8052, 0.685], ["Pr", 0.4901, 0.998, 0.6216], ["Ga", 0.1743, 0.7986, 0.634], ["O", 0.2864, 0.2546, 0.4581], ["O", 0.8798, 0.1397, 0.6563], ["Ga", 0.7764, 0.2309, 0.8563], ["O", 0.5613, 0.7583, 0.8671], ["O", 0.4497, 0.4931, 0.459], ["O", 0.0165, 0.942, 0.4599], ["O", 0.1267, 0.6347, 0.425], ["O", 0.3214, 0.541, 0.7568], ["O", 0.5104, 0.1251, 0.7607], ["O", 0.3827, 0.9524, 0.825], ["Pr", 0.9119, 0.4398, 0.9131], ["Pr", 0.2905, 0.718, 0.712], ["O", 0.9831, 0.82, 0.9604], ["Pr", 0.929, 0.6786, 0.7276], ["O", 0.082, 0.5105, 0.7072], ["O", 0.6759, 0.2756, 0.8105], ["O", 0.6523, 0.1823, 0.6174], ["O", 0.9762, 0.3503, 0.6384], ["Ga", 0.1758, 0.4044, 0.5578], ["Ga", 0.8738, 0.6998, 0.8701], ["O", 0.8423, 0.8605, 0.8797], ["O", 0.5905, 0.9613, 0.6828], ["O", 0.1786, 0.0366, 0.9671], ["Ga", 0.661, 0.1199, 0.7869], ["Pr", 0.0266, 0.5495, 0.6289], ["O", 0.0993, 0.2666, 0.5317], ["O", 0.6285, 0.0233, 0.5433], ["O", 0.531, 0.3699, 0.7153], ["Ga", 0.1429, 0.9086, 0.7825], ["O", 0.3025, 0.6074, 0.8635], ["Pr", 0.2314, 0.231, 0.9395], ["O", 0.2412, 0.6297, 0.6428], ["Ga", 0.3377, 0.0937, 0.8529], ["Ga", 0.1873, 0.4443, 0.7452], ["O", 0.6919, 0.2863, 0.9016], ["Pr", 0.4478, 0.356, 0.7792], ["Pr", 0.9384, 0.3336, 0.7101], ["O", 0.0116, 0.2273, 0.9535], ["O", 0.46, 0.8366, 0.7509], ["Pr", 0.9599, 0.0042, 0.7005], ["O", 0.4711, 0.9834, 0.4604], ["O", 0.5749, 0.6026, 0.5515], ["O", 0.8035, 0.2856, 0.4618], ["O", 0.5318, 0.4741, 0.626], ["O", 0.3076, 0.2196, 0.8163], ["O", 0.9666, 0.5137, 0.4644], ["O", 0.2752, 0.4704, 0.9544], ["Pr", 0.6692, 0.5346, 0.6891], ["O", 0.1691, 0.7682, 0.5261], ["O", 0.9908, 0.8758, 0.7566], ["Pr", 0.4271, 0.3264, 0.5061], ["O", 0.7206, 0.7386, 0.7286], ["O", 0.8239, 0.4863, 0.7433], ["O", 0.1277, 0.1187, 0.425], ["O", 0.6273, 0.1383, 0.4297], ["O", 0.7758, 0.9935, 0.9511], ["O", 0.7798, 0.7696, 0.4649], ["Pr", 0.0657, 0.1707, 0.6101], ["Pr", 0.982, 0.9967, 0.921], ["O", 0.6114, 0.3159, 0.5419], ["O", 0.7832, 0.0845, 0.7502], ["Pr", 0.4309, 0.7098, 0.8141], ["O", 0.1355, 0.105, 0.6737], ["O", 0.1161, 0.6261, 0.9856], ["O", 0.4692, 0.1148, 0.8903], ["O", 0.4521, 0.2672, 0.9606], ["O", 0.8933, 0.3584, 0.8487], ["O", 0.8968, 0.1148, 0.8623], ["O", 0.9051, 0.6858, 0.8129], ["O", 0.725, 0.5245, 0.9569], ["Pr", 0.8986, 0.3707, 0.5249], ["Ga", 0.0728, 0.8375, 0.5701], ["O", 0.1481, 0.3783, 0.8877], ["Pr", 0.6908, 0.7943, 0.5495], ["Pr", 0.3708, 0.3551, 0.6594], ["Pr", 0.5734, 0.5857, 0.9079], ["O", 0.0402, 0.5052, 0.5572], ["O", 0.5374, 0.7458, 0.9541], ["Pr", 0.17, 0.084, 0.5045], ["Pr", 0.7559, 0.4929, 0.8086], ["Ga", 0.5846, 0.8164, 0.7093], ["O", 0.0956, 0.4183, 0.7909], ["Ga", 0.6243, 0.4578, 0.5779], ["O", 0.0911, 0.0064, 0.5621], ["O", 0.8629, 0.6136, 0.6651], ["O", 0.0083, 0.6155, 0.8897]]}, "definitions": "The barrier for holes is the channel's valence edge less the insulator's, and that for electrons is the insulator's conduction edge less the channel's. By our own rule, the glass's valence edge passes over one filled level for every 20 anions, which in oxides usually puts it 0.2 to 0.7 eV under the highest, and with nitrogen can put it further. Its conduction edge passes over up to as many empty levels that are spread over fewer than ten atoms.", "run_times": ["r²SCAN and HSE06 on the channel's crystal in our DFT code (8 atoms): 26 s on 16 vCPUs (Intel Xeon).", "melt, quench and vibrations of the glass with PET-MAD, 6 runs (100 atoms): 980 to 1,874 s each on 4 vCPUs (AMD EPYC, Intel Xeon).", "r²SCAN relaxation of the glass in our DFT code, 6 runs (100 atoms): 246 to 1,194 s each on 16 vCPUs (Intel Xeon).", "levels of the glass in our DFT code, once with HSE06 and twice with dielectric-dependent PBE0, 6 runs (100 atoms): 304 to 681 s each on 16 vCPUs (AMD EPYC, Intel Xeon).", "melt and quench of the insulator on the channel with PET-MAD, 10 runs (219 atoms): 520 to 1,505 s each on 16 vCPUs (AMD EPYC, Intel Xeon).", "r²SCAN relaxation of the stack in our DFT code, 10 runs (219 atoms): 236 to 519 s each on 16 vCPUs (Intel Xeon)."]}